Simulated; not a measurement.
{"property": "binding energies and charge levels of a defect pair", "host": "monoclinic ZrO₂", "formula": "ZrO2", "space_group": "P2_1/c", "defect": "Ge on a site of Zr next to Si on a site of Zr", "symbol": "Ge_Zr–Si_Zr", "method": "The defects' values and the gaps are calculated by DFT, and not measured. The main ones are the hybrid HSE06's, with PBE0's and r²SCAN's beside them where those were obtained. The program is the DFT code, a plane-wave PAW code, at 420 eV, with one mean-value k-point in each supercell. In every functional the cell is held at r²SCAN's lattice, and the host's sites and the distances between them are r²SCAN's. At each charge r²SCAN relaxed many starts in the small cell (sites, bonds made or broken, spins and random moves), and the best of those in the main cell. HSE06 then relaxed the best few at the charges that might be stable, with further starts where a carrier might settle on one atom. PBE0, whose gap is wider, relaxed HSE06's lowest states again. Charged cells have Kumagai and Oba's correction (Phys. Rev. B 89, 195205), by our own code, with the static permittivity. Band edges are the perfect crystal's in the same functional, a hybrid's from a coarse mesh plus r²SCAN's change to a fine one, and they aren't shifted to the measured gap. A hybrid's band edges have the atoms where its own relaxed perfect supercell has them. As a check of the size, r²SCAN's lowest structures were relaxed again in the large cell. There is no spin–orbit coupling, dispersion term or vibrational energy. Each run's spin is collinear and fixed. Open shells with no net spin were tried only on dangling bonds in a covalent crystal, or where some moments had turned over by themselves. Holes on separate anions were mostly tried only with parallel spins, so their net spin is undecided.", "known_error": "Against 60 measured levels of pairs, most of them in Si and none a deep one in an oxide, this method's HSE06 missed by 0.09 eV on average and by at most 0.42, so close levels or spins may be in the wrong order, and 14 of the 60 came out metastable or at or beyond a band's edge. Against 18 measured binding energies HSE06 missed by 0.21 eV on average and by at most 0.74, nearly always binding too strongly. Other functionals' values weren't checked against measurements. Levels in wide-gap oxides and nitrides are probably less sure, since they move with the share of exact exchange. The large cell moved about 95% of r²SCAN's levels and bindings by 0.09 eV or less, though it tends to move a layered host's further. Searching 61 defects again, with three times the random moves, found a lower state in HSE06 for 5 of them, by 0.2 to 0.5 eV, and at 7 of 183 stable charges.", "definitions": "The two parts are nearest neighbours of their kinds of site, and an interstitial lies beside its partner or on an atom beside it. A binding energy is the separate parts' energy less the pair's, so it's positive where they attract. At a fixed charge the parts share it in the cheapest way that their counted states allow, which may leave a hole (h⁺) or an electron (e⁻) to the crystal. At a given Fermi level each has its own stable charge, and electrons come and go at that level. A neutral defect is the lowest of its neutral state and its charged ones with their carriers given to the crystal, at the band's edge or self-trapped. Each charge has the lowest sites, shape and spin that were found for it, so a level may join states on unlike sites. Levels are thermodynamic. Stable charges, structures and unlabelled values are HSE06's. A level at or just beyond an edge is of a localised state, and may lie inside the real gap, above all where HSE06's is too narrow. Another functional's values are for the same charges, from its own valence band, and may lie outside its own gap. They're left out where no such state was obtained in it, or its lowest isn't counted. A state isn't counted if a carrier has over 30% of its weight spread on the far half of the atoms, so shallow, hydrogen-like levels are missing, and such a donor or acceptor shows as charged across the gap. Nor is one in which the host breaks down at an extreme charge, by joining its anions with more holes than the parts bring or by further atoms leaving their sites, though most that have a milder charge's shape do count, as do most pairs with v_O at +2. Such states weren't searched in full. A state's energy is its cell's less the perfect cell's, with its electrons exchanged at the valence band's top and no reservoir for its atoms. Its nearest atoms are in Å from its middle. An atom's moment is the spin in its share of the cell, which can be a neighbour's dangling bond's. A small v is a vacancy.", "notes_with_values_in_HSE06_unless_they_name_another_method": ["Some of these results are doubtful; see the notes after them."], "band_gap_eV": {"HSE06": 5.29, "PBE0": 6.04, "r2SCAN": 4.16}, "binding_energies": {"at_fixed_charge": [{"reaction": "Ge_Zr(0) + Si_Zr(+1) → Ge_Zr–Si_Zr(+1)", "binding_eV": {"HSE06": 0.55, "PBE0": 0.55, "r2SCAN": 0.58, "r2SCAN_in_the_large_cell": 0.57}}, {"reaction": "Ge_Zr(0) + Si_Zr(0) → Ge_Zr–Si_Zr(0)", "binding_eV": {"HSE06": 0.47, "PBE0": 0.48, "r2SCAN": 0.49, "r2SCAN_in_the_large_cell": 0.46}}, {"reaction": "Ge_Zr(-2) + Si_Zr(0) → Ge_Zr–Si_Zr(-2)", "binding_eV": {"HSE06": 0.63, "PBE0": 0.64, "r2SCAN": 0.58, "r2SCAN_in_the_large_cell": 0.58}}, {"reaction": "Ge_Zr(-2) + Si_Zr(-2) → Ge_Zr–Si_Zr(-4)", "binding_eV": {"HSE06": -0.28, "PBE0": -0.29, "r2SCAN": -0.29, "r2SCAN_in_the_large_cell": -0.37}}], "by_fermi_level_in_HSE06": [{"fermi_level": "the host's own trapped hole's", "reaction": "Ge_Zr(+1) + Si_Zr(+1) + e⁻ → Ge_Zr–Si_Zr(+1)", "binding_eV": {"HSE06": 0.14}}, {"fermi_level": "mid-gap", "reaction": "Ge_Zr(0) + Si_Zr(0) → Ge_Zr–Si_Zr(0)", "binding_eV": {"HSE06": 0.47}}, {"fermi_level": "the conduction band's bottom", "reaction": "Ge_Zr(-2) + Si_Zr(-2) → Ge_Zr–Si_Zr(-4)", "binding_eV": {"HSE06": -0.28}}], "between_neutral_defects_in_HSE06": {"binding_eV": {"HSE06": 0.47}, "with_their_carriers_in_the_crystal": []}}, "stable_charges_in_HSE06": [1, 0, -2, -4], "charge_transition_levels": [{"transition": "(+1/0)", "above_valence_band_eV": {"HSE06": 0.87, "PBE0": 1.25, "r2SCAN": 0.23, "r2SCAN_in_the_large_cell": 0.24}, "below_conduction_band_in_HSE06_eV": 4.41}, {"transition": "(0/-2)", "above_valence_band_eV": {"HSE06": 3.66, "PBE0": 4.05, "r2SCAN": 3.0, "r2SCAN_in_the_large_cell": 2.99}, "below_conduction_band_in_HSE06_eV": 1.63}, {"transition": "(-2/-4)", "above_valence_band_eV": {"HSE06": 5.28, "PBE0": 5.67, "r2SCAN": 4.51, "r2SCAN_in_the_large_cell": 4.57}, "below_conduction_band_in_HSE06_eV": 0.01}], "levels_of_metastable_charges_between": [{"transition": "(0/-1)", "above_valence_band_eV": {"HSE06": 4.1, "r2SCAN": 3.31}, "below_conduction_band_in_HSE06_eV": 1.18}, {"transition": "(-1/-2)", "above_valence_band_eV": {"HSE06": 3.21, "r2SCAN": 2.69}, "below_conduction_band_in_HSE06_eV": 2.07}, {"transition": "(-3/-4)", "above_valence_band_eV": {"HSE06": 5.15}, "below_conduction_band_in_HSE06_eV": 0.13}], "parts_alone": {"Ge_Zr": {"stable_charges_in_HSE06": [1, 0, -2], "charge_transition_levels": [{"transition": "(+1/0)", "above_valence_band_eV": {"HSE06": 0.61, "PBE0": 0.99, "r2SCAN": 0.04, "r2SCAN_in_the_large_cell": 0.03}, "below_conduction_band_in_HSE06_eV": 4.67}, {"transition": "(0/-2)", "above_valence_band_eV": {"HSE06": 3.74, "PBE0": 4.13, "r2SCAN": 3.04, "r2SCAN_in_the_large_cell": 3.05}, "below_conduction_band_in_HSE06_eV": 1.55}], "levels_of_metastable_charges_between": [{"transition": "(0/-1)", "above_valence_band_eV": {"HSE06": 3.99, "PBE0": 4.38, "r2SCAN": 3.24, "r2SCAN_in_the_large_cell": 3.25}, "below_conduction_band_in_HSE06_eV": 1.3}, {"transition": "(-1/-2)", "above_valence_band_eV": {"HSE06": 3.49, "PBE0": 3.88, "r2SCAN": 2.84, "r2SCAN_in_the_large_cell": 2.84}, "below_conduction_band_in_HSE06_eV": 1.79}]}, "Si_Zr": {"stable_charges_in_HSE06": [1, 0, -1, -2], "charge_transition_levels": [{"transition": "(+1/0)", "above_valence_band_eV": {"HSE06": 0.79, "PBE0": 1.18, "r2SCAN": 0.15, "r2SCAN_in_the_large_cell": 0.14}, "below_conduction_band_in_HSE06_eV": 4.5}, {"transition": "(0/-1)", "above_valence_band_eV": {"HSE06": 4.77, "PBE0": 5.15, "r2SCAN": 3.94, "r2SCAN_in_the_large_cell": 3.98}, "below_conduction_band_in_HSE06_eV": 0.51}, {"transition": "(-1/-2)", "above_valence_band_eV": {"HSE06": 4.86, "PBE0": 5.26, "r2SCAN": 4.2, "r2SCAN_in_the_large_cell": 4.2}, "below_conduction_band_in_HSE06_eV": 0.42}]}}, "states": [{"method": "HSE06", "charge": 1, "stable_for_fermi_levels_eV": [0.0, 0.87], "net_spin_μB": 1, "structure": "One Ge lies on a 7-fold site of Zr, with 5 O at 1.80 to 1.93 Å. One Si lies 0.60 Å from a 7-fold site of Zr, with 4 O at 1.64 to 1.68 Å. Those two atoms are 4.08 Å apart. Its largest moments, in μB, are 0.57 on O and 0.39 on O.", "energy_eV": {"HSE06": 3450.132}, "of_which_Kumagai_Oba_correction_eV": -0.148, "nearest_atoms": ["Ge -0.04 -1.59 1.28", "Si 0.04 1.59 -1.28", "O -1.15 0.47 -1.49", "O -0.53 2.90 -0.49", "O 1.20 0.87 -0.32", "O -0.04 2.11 -2.87", "O -0.89 -2.94 2.11", "O -1.49 -0.46 1.07", "O 0.87 -0.37 2.41", "O 1.54 -2.41 0.53", "O -0.61 -2.15 -0.48", "O 1.47 -2.81 3.24", "O 2.37 2.78 -2.36", "O 1.92 2.70 0.53", "O 1.88 -0.19 -2.59", "Zr -1.89 1.06 -3.49"], "next_state_found": {"method": "HSE06", "higher_by_eV": {"HSE06": 0.07}, "net_spin_μB": 1, "structure": "One Ge lies on a 7-fold site of Zr, with 5 O at 1.80 to 1.95 Å. One Si lies 0.40 Å from a 7-fold site of Zr, with 5 O at 1.69 to 1.86 Å. Those two atoms are 4.32 Å apart. Its largest moments, in μB, are 0.51 on O and 0.45 on O."}}, {"method": "HSE06", "charge": 0, "stable_for_fermi_levels_eV": [0.87, 3.66], "net_spin_μB": 0, "structure": "One Ge lies on a 7-fold site of Zr, with 5 O at 1.81 to 1.93 Å. One Si lies 0.54 Å from a 7-fold site of Zr, with 4 O at 1.65 to 1.71 Å. Those two atoms are 3.94 Å apart.", "energy_eV": {"HSE06": 3451.007}, "of_which_Kumagai_Oba_correction_eV": 0, "nearest_atoms": ["Ge -0.06 -1.52 1.26", "Si 0.06 1.52 -1.26", "O -1.20 0.48 -1.52", "O -0.53 2.86 -0.48", "O 1.16 0.66 -0.35", "O -0.03 2.10 -2.86", "O -0.91 -2.88 2.10", "O -1.53 -0.41 1.05", "O 0.84 -0.31 2.39", "O -0.66 -2.11 -0.48", "O 1.51 -2.38 0.52", "O 1.45 -2.76 3.22", "O 1.87 -0.13 -2.68", "O 2.36 2.81 -2.36", "O 1.91 2.91 0.61", "Zr -1.90 1.12 -3.50"], "next_state_found": {"method": "HSE06", "higher_by_eV": {"HSE06": 0.11}, "net_spin_μB": 0, "structure": "One Ge lies on a 7-fold site of Zr, with 5 O at 1.84 to 1.96 Å. One Si lies on a 7-fold site of Zr, with 5 O at 1.70 to 1.86 Å. Those two atoms are 4.17 Å apart."}}, {"method": "HSE06", "charge": -1, "stable_for_fermi_levels_eV": null, "net_spin_μB": 1, "structure": "One Ge lies 0.41 Å from a 7-fold site of Zr, with 4 O at 1.82 to 2.36 Å. One Si lies 0.54 Å from a 7-fold site of Zr, with 4 O at 1.65 to 1.71 Å. Those two atoms are 3.95 Å apart. Its largest moments, in μB, are 0.48 on Ge, 0.10 on O and 0.10 on O.", "energy_eV": {"HSE06": 3455.111}, "of_which_Kumagai_Oba_correction_eV": 0.278}, {"method": "HSE06", "charge": -2, "stable_for_fermi_levels_eV": [3.66, 5.28], "net_spin_μB": 0, "structure": "One Si lies 0.86 Å from a 7-fold site of Zr, with 4 O at 1.61 to 1.68 Å. One Ge lies 0.39 Å from a 7-fold site of Zr, with 3 O at 1.89 to 2.35 Å. Those two atoms are 3.88 Å apart.", "energy_eV": {"HSE06": 3458.324}, "of_which_Kumagai_Oba_correction_eV": 0.691, "nearest_atoms": ["Si -1.04 -1.56 0.51", "Ge 1.04 1.56 -0.51", "O -0.19 -0.18 0.48", "O -0.41 -2.56 -0.62", "O -0.47 -2.05 1.98", "O -2.62 -2.00 0.86", "O -0.44 2.71 -0.75", "O 0.59 0.89 -2.29", "O 2.59 3.24 -1.67", "O 3.14 0.34 -1.52", "O 2.19 3.23 1.17", "O 2.64 0.39 1.43", "Zr 1.04 -0.54 2.28", "O -2.75 -2.21 -1.81", "Zr -1.94 -3.29 2.74", "O -2.77 0.72 1.36"], "next_state_found": {"method": "HSE06", "higher_by_eV": {"HSE06": 0.15}, "net_spin_μB": 0, "structure": "One Ge lies 0.31 Å from a 7-fold site of Zr, with 3 O at 1.94 to 2.00 Å. One Si lies 0.53 Å from a 7-fold site of Zr, with 4 O at 1.65 to 1.71 Å. Those two atoms are 3.91 Å apart."}}, {"method": "HSE06", "charge": -3, "stable_for_fermi_levels_eV": null, "net_spin_μB": 1, "structure": "One Si lies 0.67 Å from a 7-fold site of Zr, with 3 O at 1.65 to 1.68 Å. One Ge lies 0.32 Å from a 7-fold site of Zr, with 3 O at 1.93 to 2.07 Å. Those two atoms are 3.57 Å apart. Its largest moments, in μB, are 0.60 on Si.", "energy_eV": {"HSE06": 3463.721}, "of_which_Kumagai_Oba_correction_eV": 1.233}, {"method": "HSE06", "charge": -4, "stable_for_fermi_levels_eV": [5.28, 5.29], "net_spin_μB": 0, "structure": "One Si lies 0.54 Å from a 7-fold site of Zr, with 3 O at 1.74 to 1.81 Å. One Ge lies 0.33 Å from a 7-fold site of Zr, with 3 O at 1.95 to 2.01 Å. Those two atoms are 3.50 Å apart.", "energy_eV": {"HSE06": 3468.876}, "of_which_Kumagai_Oba_correction_eV": 1.951, "nearest_atoms": ["Si -1.05 -1.36 0.33", "Ge 1.05 1.36 -0.33", "O 0.35 -0.35 0.48", "O -0.33 -2.73 -0.50", "O -0.73 -1.96 2.00", "O -0.57 2.41 -0.51", "O 0.55 0.72 -2.15", "O 3.10 0.16 -1.36", "O 2.61 3.13 -1.51", "O 2.16 3.08 1.38", "O -3.35 -2.48 1.39", "O 2.66 0.22 1.63", "O -2.83 -2.41 -1.65", "O -2.39 0.46 -1.44", "O -2.84 0.54 1.52", "Zr 0.99 -0.74 2.42"], "next_state_found": {"method": "HSE06", "higher_by_eV": {"HSE06": 0.1}, "net_spin_μB": 0, "structure": "One Ge lies 0.31 Å from a 7-fold site of Zr, with 3 O at 1.96 to 2.00 Å. One Si lies 0.50 Å from a 7-fold site of Zr, with 3 O at 1.75 to 1.82 Å. Those two atoms are 3.40 Å apart."}}, {"method": "HSE06", "charge": -5, "stable_for_fermi_levels_eV": null, "net_spin_μB": 1, "structure": "One Ge lies 0.68 Å from a 7-fold site of Zr, with 4 O at 1.98 to 2.36 Å and 1 Zr at 2.81 Å. One Si lies 0.79 Å from a 7-fold site of Zr, with 3 O at 1.62 to 1.67 Å. Those two atoms are 3.18 Å apart. Its largest moments, in μB, are 0.59 on Si.", "energy_eV": {"HSE06": 3475.298}, "of_which_Kumagai_Oba_correction_eV": 2.82}, {"method": "HSE06", "charge": -6, "stable_for_fermi_levels_eV": null, "net_spin_μB": 0, "structure": "One Ge lies 0.60 Å from a 7-fold site of Zr, with 4 O at 1.99 to 2.44 Å and 1 Zr at 2.87 Å. One Si lies 0.66 Å from a 7-fold site of Zr, with 3 O at 1.71 to 1.78 Å. Those two atoms are 3.15 Å apart.", "energy_eV": {"HSE06": 3480.989}, "of_which_Kumagai_Oba_correction_eV": 3.825}], "search": {"charges_tried": [-6, -5, -4, -3, -2, -1, 0, 1], "r2SCAN_relaxations_in_the_small_cell": 478, "r2SCAN_relaxations_in_the_main_cell": 66, "HSE06_relaxations": 43}, "host_crystal": {"lattice": "relaxed in r²SCAN", "primitive_cell_Å": ["5.1540 0.0000 -0.0098", "0.0000 5.2256 0.0000", "-0.8618 0.0000 5.2606"], "atoms_Å": ["Zr 0.9036 0.2201 1.5249", "Zr 3.3885 5.0055 3.7259", "Zr 3.8195 2.8328 1.0956", "Zr 0.4727 2.3927 4.1552", "O -0.1904 3.8812 2.7459", "O 4.4826 1.3444 2.5049", "O 4.0516 1.2684 5.1352", "O 0.2405 3.9572 0.1156", "O 1.6574 0.8734 3.4432", "O 2.6348 4.3522 1.8076", "O 2.2039 3.4861 4.4379", "O 2.0883 1.7394 0.8129"], "static_permittivity_in_r2SCAN_xx_yy_zz": [22.5, 21.0, 16.8], "supercells": {"small": {"atoms": 72, "nearest_image_Å": 9.6}, "main": {"atoms": 144, "nearest_image_Å": 12.5, "matrix": [[-1, -2, -1], [1, -2, 1], [-2, 1, 1]], "k_point": [0.23, -0.23, 0.208]}, "large": {"atoms": 288, "nearest_image_Å": 16}}}, "notes_on_the_results": {"notes_with_values_in_HSE06_unless_they_name_another_method": ["The perfect crystal may itself gain by joining two O atoms where the Fermi level is near the valence band, so values there may be those of a metastable host.", "Ge_Zr–Si_Zr(-4) has more electrons than such parts usually hold, near the conduction band, so some may be the host's own.", "Si_Zr(-2) has more electrons than such parts usually hold, near the conduction band, so some may be the host's own.", "The search of Ge_Zr–Si_Zr went no further than +1, though its parts alone reach +2 in all, so near the valence band a level may be missing and the binding too weak.", "In HSE06 the host traps a hole by itself, 0.21 eV from the band's edge, so a further one that a defect holds no more than 0.05 eV deeper isn't counted."]}, "run_times": ["search of many r²SCAN relaxations, four at a time, in the small cell, 10 runs (72 atoms): 854 to 1,593 s each on 16 vCPUs (AMD EPYC, Intel Xeon).", "r²SCAN relaxation, in the main cell, 68 runs: 39 to 317 s each on 8 vCPUs (AMD EPYC, Intel Xeon).", "HSE06 band edges, in the primitive cell (12 atoms): 15 s on 32 vCPUs (AMD EPYC).", "r²SCAN band edges, in the primitive cell, 2 runs (12 atoms): 4 to 33 s each on 32 vCPUs (AMD EPYC).", "HSE06 relaxation, in the main cell, 44 runs: 6 to 22 s each on one H100.", "r²SCAN relaxation, in the large cell, 5 runs: 4 to 10 s each on one H100.", "PBE0 relaxation, in the main cell, 5 runs: 6 to 10 s each on one H100.", "PBE0 band edges, in the primitive cell (12 atoms): 13 s on 32 vCPUs (AMD EPYC).", "HSE06 band edges, in the primitive cell (12 atoms): 33 s on 16 vCPUs (Intel Xeon).", "PBE0 band edges, in the primitive cell (12 atoms): 25 s on 16 vCPUs (Intel Xeon)."]}